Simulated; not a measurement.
{"formula": "LaVI5O16", "space_group": "P2_1/c", "property": "relaxed structure and ground state", "method": {"name": "HSEsol", "program": "dft", "in_general": "The crystal is relaxed with density functional theory in a plane-wave PAW code, using HSEsol, a hybrid of PBEsol with a quarter of exact exchange at short range, with spin. DFT starts from a learned potential's guess (PET-MAD or PET-OMat) where that lies near the starting structure, and from the starting structure too where the guess goes far. A few collinear magnetic orders are tried wherever a moment survives, and the relaxation keeps the starting symmetry unless such an order lowers it. All this is at 0 K, for perfectly ordered crystals, without zero-point energy, spin–orbit coupling, a Hubbard U or long-range dispersion forces. Here r²SCAN relaxes each crystal first and searches its magnetic orders. HSEsol then relaxes it again on a coarser k-mesh, and its energy is corrected to the usual mesh by the change that r²SCAN shows between the two. In HSE06, where we tested it, that leaves an error of about 2 meV per atom in an insulator, and up to 20 in a metal. Where both functionals give a crystal no moments and a gap of over 0.15 eV, and r²SCAN shows that the coarser mesh displaces its structure, that is corrected in the same way.", "caveats": ["HSEsol keeps HSE06's screening length, which HSE06's authors chose partly by its agreement with 13 solids' measured band gaps, and this crystal may have been among them."]}, "caution": "Some of these results are doubtful; see the notes after them.", "structure": {"cell": {"a": 7.376, "b": 17.875, "c": 12.527, "beta": 124.15}, "sites": [["La", "4e", 0.0138, 0.2346, 0.2589], ["V", "4e", 0.4929, 0.5015, 0.7655], ["I", "4e", 0.024, 0.5048, 0.2452], ["I", "4e", 0.1231, 0.6313, 0.5496], ["I", "4e", 0.3224, 0.3235, 0.0995], ["I", "4e", 0.341, 0.6627, 0.0677], ["I", "4e", 0.4641, 0.1233, 0.0648], ["O", "4e", -0.0063, 0.0939, 0.1962], ["O", "4e", 0.0523, 0.1753, 0.4521], ["O", "4e", 0.1037, 0.0547, 0.8792], ["O", "4e", 0.1716, 0.6583, 0.8957], ["O", "4e", 0.2114, 0.6995, 0.4809], ["O", "4e", 0.2167, 0.682, 0.6946], ["O", "4e", 0.2558, 0.1957, 0.98], ["O", "4e", 0.2695, 0.2235, 0.7054], ["O", "4e", 0.2975, 0.0798, 0.6355], ["O", "4e", 0.3128, 0.523, 0.3006], ["O", "4e", 0.3203, 0.5629, 0.0877], ["O", "4e", 0.3042, 0.5143, 0.7927], ["O", "4e", 0.349, 0.0879, 0.1506], ["O", "4e", 0.3449, 0.6851, 0.3093], ["O", "4e", 0.354, 0.5692, 0.6096], ["O", "4e", 0.3958, 0.1671, 0.4101]], "relaxed_in": "HSEsol", "starting_structure": "a measured one from the Crystallography Open Database", "before_relaxation": {"space_group": "P2_1/c", "cell": {"a": 7.562, "b": 18.102, "c": 12.624, "beta": 124.26}, "sites": [["La", "4e", 0.0119, 0.2338, 0.2602], ["V", "4e", 0.4961, 0.5013, 0.7682], ["I", "4e", 0.0297, 0.5051, 0.2408], ["I", "4e", 0.1288, 0.6293, 0.5518], ["I", "4e", 0.3129, 0.3264, 0.1024], ["I", "4e", 0.3457, 0.6629, 0.0658], ["I", "4e", 0.4579, 0.1247, 0.0631], ["O", "4e", 0.0091, 0.0928, 0.2105], ["O", "4e", 0.0487, 0.1763, 0.4525], ["O", "4e", 0.0943, 0.0515, 0.8741], ["O", "4e", 0.1725, 0.6612, 0.8931], ["O", "4e", 0.2021, 0.6964, 0.4763], ["O", "4e", 0.2177, 0.6822, 0.6935], ["O", "4e", 0.25, 0.1943, 0.9741], ["O", "4e", 0.267, 0.2214, 0.7094], ["O", "4e", 0.2819, 0.0786, 0.6346], ["O", "4e", 0.3116, 0.5223, 0.3], ["O", "4e", 0.318, 0.5646, 0.0859], ["O", "4e", 0.3306, 0.5186, 0.8061], ["O", "4e", 0.3479, 0.0881, 0.1507], ["O", "4e", 0.3518, 0.6863, 0.3128], ["O", "4e", 0.359, 0.57, 0.6107], ["O", "4e", 0.3959, 0.1667, 0.412]]}}, "values": {"volume_Å3_per_atom": 14.86, "density_g_per_cm3": 5.25, "formation_energy_eV_per_atom": -0.995, "band_gap_eV": 3.42, "magnetic_order": "ferromagnetic", "net_spin_moment_μB_per_formula_unit": 1.0, "largest_atomic_spin_moment_μB": 0.7}, "measured": ["The calculation began from the structure of COD 7026263 (Sun et al., Dalton Transactions, 2010, doi:10.1039/c0dt00305k)."], "notes_on_the_results": {"notes": ["Relaxed LaVI₅O₁₆: space group P2_1/c, 92 atoms in the primitive cell, 14.86 Å³ per atom, 5.25 g/cm³", "Neighbours: La has 9 O at 2.44 to 2.64 Å. V has 6 O (1 at 1.62 and 5 at 1.93 to 2.07 Å) [VO₆ octahedron, uneven bonds, angles 76 to 104°]. I1 has 4 O (3 at 1.78 to 1.86 and 1 at 2.22 Å). I2, I3 and I4 have 3 O at 1.78 to 1.82 Å [IO₃ trigonal pyramid]. I5 has 4 O (3 at 1.79 to 1.83 and 1 at 2.38 Å) [IO₃ trigonal pyramid]. O1, O2, O4, O5, O6, O7, O8, O14 and O16 have 1 I at 1.78 to 1.83 Å and 1 La at 2.44 to 2.64 Å. O3 has 1 I at 1.78 Å. O9, O11, O13 and O15 have 1 I at 1.81 to 1.82 Å and 1 V at 1.93 to 2.02 Å (I–O–V 118 to 134°). O10 has 2 I at 1.86 and 2.38 Å and 1 V at 2.07 Å. O12 has 1 V at 1.62 Å and 1 I at 2.22 Å (V–O–I 154°).", "DFT ends in this structure both from the starting structure and from a learned potential's guess. Those two relaxations were in r²SCAN, from whose result HSEsol went on.", "Formation energy: −0.995 eV per atom, from double hcp La (space group P6_3/mmc), bcc V (space group Im-3m, ferromagnetic in the lowest state that our search found in HSEsol, unlike the real metal), solid I₂ (space group Cmce) and O₂ molecules.", "Magnetism: undecided, since HSEsol can't rank its best parallel and opposed orders. The results here are for the one that is ferromagnetic, with a net moment of 1.00 μB per formula unit (μ₀M = 0.034 T). The moments within atomic spheres, whose radii are about 0.4 of each atom's shortest bond and so grow with it, are V 0.70, O12 −0.08 μB. r²SCAN searched the magnetic orders from six collinear starts, and its best with opposed spins was then relaxed in HSEsol too. In HSEsol that lies within 0.1 meV per V of parallel spins, which is too little to rank them.", "r²SCAN had relaxed the crystal to 15.52 Å³ per atom.", "Band gap (HSEsol): 3.42 eV on the run's own k-mesh. The search for edges between its points didn't find this state of the orbitals again, so the gap may be smaller."], "on_the_method": {"caveats": ["The search for edges between its points didn't find this state of the orbitals again, so the gap may be smaller."]}}, "run_times": {"this_calculation": ["The learned potential PET-OMat, first guess at the structure, which DFT may not use (92 atoms): 17 s on 4 vCPUs (Intel Xeon).", "r²SCAN single point, 15 runs (92 atoms): from 21 s (6 k-points, light settings) to 4.6 min (24 k-points, spin-polarised) on 16 vCPUs, summing to 25 min.", "r²SCAN relaxation, 2 runs (92 atoms, 6 k-points, spin-polarised): 1.9 min (7 steps) and 6.0 min (10 steps) on 16 vCPUs (Intel Xeon).", "HSEsol single point, 4 runs (92 atoms, 2 k-points, spin-polarised): 13 to 37 min each on 32 vCPUs, summing to 83 min.", "PBEsol+U single point, 6 runs (92 atoms, 4 k-points, spin-polarised): 31 to 69 s each on 16 vCPUs (Intel Xeon), summing to 5.1 min.", "PBEsol+U search for the lowest filling of the orbitals, 3 runs (92 atoms, 4 k-points, spin-polarised, light settings): 2.7 to 11 min each on 16 vCPUs (Intel Xeon), summing to 17 min.", "HSEsol relaxation, 2 runs (92 atoms, 2 k-points, spin-polarised, 10 steps): 1.7 to 2.0 h each on 32 vCPUs.", "r²SCAN single point with band energies, 3 runs (92 atoms, 36 k-points, spin-polarised): from 5.9 min (bands at 17 k-points) to 8.7 min (bands at 47 k-points) on 16 vCPUs (Intel Xeon), summing to 22 min.", "HSEsol single point with band energies, unfinished, 2 runs (92 atoms, 4 k-points, bands at 1 k-point, spin-polarised): 10 h each on 32 vCPUs (AMD EPYC).", "Together these used 823 vCPU-hours."]}}